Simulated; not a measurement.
{"formula": "Hf3Pt4Bi4", "space_group": "I-42m", "property": "orbital make-up of the electronic states", "method": {"name": "r²SCAN, with Löwdin's projections of the states", "program": "our DFT code", "known_error": "In our tests on 61 crystals, our DFT code and VASP agreed within 0.05 eV on a centre and 1 point on a share nine times in ten, but another choice of orbitals often changes a share by 10 to 60% of itself, and typically moves a centre by 0.1 eV, or by 0.3 for an early metal's d and 0.7 for a metal's p."}, "notes": ["Our DFT code projects the states on free atoms' orbitals, made orthogonal by Löwdin's method, and our own script averages over energy, so counts and shares are approximate.", "A shell's centre is the mean energy of the middle 80% of its filled states, over all its element's atoms, and its marks are the means around their 10% and 90% points. Its count includes its share of the bonds, so a formally empty shell has one too.", "Energies are from the valence-band top, and states are counted down to −12 eV, or −17 for Hf 5d, Bi 6s and Bi 6p. A shell may have gaps between its marks, so its centre is a mean and needn't be a level. Weight in a distant band can pull a mark far out, and the centre too.", "The shares of the highest filled and the lowest empty state are means over any states that are degenerate with them. Those within 0.3 eV can differ, since a flatter band nearby can outweigh that state.", "The rest of the states lies in shells that aren't named, such as most elements' outer s, or in no orbital, as between the atoms. At the lowest empty state it is so large that the named shells are a poor description. Most metals' empty p shells aren't projected on, so their neighbours' counts and shares take in part of that weight.", "The remaining notes are on the crystal's structure and ground state.", "The ground state's two gaps alone don't show whether spin–orbit coupling has inverted the bands.", "Without spin–orbit coupling, the gap in r²SCAN of a compound of Pb, Bi or Po can be far wider than the real one, as it is in PbTe and Bi₂Te₃."], "structure": {"cell": {"a": 6.516, "c": 12.643}, "sites": [["Hf", "2a", 0, 0, 0], ["Hf", "4d", 0, 0.5, 0.25], ["Pt", "8i", 0.2277, 0.2277, 0.1327], ["Bi", "4c", 0, 0.5, 0], ["Bi", "4e", 0, 0, 0.2757]], "relaxed_in": "r²SCAN", "starting_structure": "a calculated one from the Open Quantum Materials Database"}, "values": {"filled_shells": {"Hf 5d": {"electrons_per_atom": 2.9, "centre_eV": -2.7, "lower_mark_eV": -6.5, "upper_mark_eV": -0.5}, "Pt 5d": {"electrons_per_atom": 8.9, "centre_eV": -3.88, "lower_mark_eV": -5.1, "upper_mark_eV": -2.3}, "Bi 6s": {"electrons_per_atom": 1.7, "centre_eV": -11.36, "lower_mark_eV": -12.1, "upper_mark_eV": -6.2}, "Bi 6p": {"electrons_per_atom": 3.5, "centre_eV": -3.2, "lower_mark_eV": -6.0, "upper_mark_eV": -0.7}}, "shares_within_0.3_eV_of_the_valence_band_top_percent": {"Hf 5d": 54, "Bi 6p": 30, "Pt 5d": 8, "Bi 6s": 1, "the rest": 8}, "shares_within_0.3_eV_of_the_conduction_band_bottom_percent": {"Hf 5d": 32, "Bi 6s": 18, "Bi 6p": 12, "Pt 5d": 11, "the rest": 26}, "shares_of_the_highest_filled_state_percent": {"Bi 6p": 44, "Hf 5d": 38, "Pt 5d": 8, "the rest": 9}, "shares_of_the_lowest_empty_state_percent": {"Bi 6s": 32, "Bi 6p": 17, "Pt 5d": 9, "Hf 5d": 1, "the rest": 41}}, "ground_state": {"method": "r²SCAN", "program": "our DFT code", "energy_above_hull_meV_per_atom": 57, "magnetic_order": "none"}, "notes_on_the_results": {"notes": ["These states are calculated without spin–orbit coupling, which would split Bi 6p, Hf 5d and Pt 5d, and could mix or swap the make-up of the band edges."]}, "run_times": {"this_property": ["Our DFT code, r²SCAN single point with density of states (11 atoms, 5×5×5 k-mesh, 10×10×10 k-mesh for the density of states): 90 s on 16 vCPUs (Intel Xeon)."]}}